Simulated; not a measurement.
{"formula": "AgCr(SO4)2", "space_group": "C2/m", "property": "phonon spectrum", "method": {"name": "harmonic phonons by finite displacements in r²SCAN+U", "program": "The DFT code for the forces and phonopy 4.13 for the dynamical matrices, with our own scripts for the force constants, their interpolation and the sums", "known_error": "In our tests of r²SCAN on magnetic insulators, mostly with a U, the highest optical frequency at Γ, without any longitudinal shift, was typically 1% from the measured one and at worst 35% (17 crystals), and the entropy, which lacks the spins' part, up to 22% too low (4). Those tests had phonopy's usual interpolation, and not this one, which hasn't been tested against measurement. It's least sure for the softest sound waves, which it can make too stiff or too soft, and so for the displacements, above all in layers, chains or molecules."}, "notes": ["The force constants are from frozen waves at 8 distinct wavevectors, on a superlattice that is at least 9 Å across. 2 further waves were calculated apart, and the interpolation doesn't use them.", "Its magnetic state has less symmetry than its space group, as has any distortion that comes with it, which can split modes, and where it makes two kinds of one named point, the softer is listed.", "The LO–TO splitting is from Born charges and ε∞ found by perturbation theory with PBEsol+U, on the crystal as relaxed in PBEsol+U, with a U of 2.8 eV on Cr, so the longitudinal modes and the highest frequency are less sure than the rest.", "The sums over the modes are given whether or not the crystal survives to each temperature, and leave out anharmonicity, thermal expansion and the spins' part.", "An instability between the calculated wavevectors could be missed, as could a weak one to a uniform strain.", "The Debye temperature is that of a Debye spectrum with the same mean frequency, and can lie far from the usual one, which rests on the sound waves.", "Wavevectors q are in the reciprocal axes of the conventional cell.", "The remaining notes are on the crystal's structure and ground state.", "In our tests on oxides, the gap in r²SCAN with a U missed measured ones by 0.5 eV on average, and was about as often too wide as too narrow.", "r²SCAN+U can choose the wrong magnetic order, or give one to a crystal that really has none."], "caution": "Some of these results are doubtful; see the notes after them.", "structure": {"cell": {"a": 7.998, "b": 5.16, "c": 7.249, "beta": 91.18}, "sites": [["Ag", "2a", 0, 0, 0], ["Cr", "2c", 0, 0, 0.5], ["S", "4i", 0.3597, 0, 0.7135], ["O", "4i", 0.2401, 0, 0.5556], ["O", "4i", 0.2852, 0, 0.893], ["O", "8j", 0.0305, 0.2657, 0.3044]], "relaxed_in": "r²SCAN+U (U = 1 eV on Cr)", "starting_structure": "a calculated one from the Materials Project"}, "values": {"has_imaginary_modes": null, "highest_frequency_cm-1": 1278, "optical_frequencies_at_gamma_cm-1": [45, 69, 78, 112, 122, 142, 193, 198, 204, 212, 268, 309, 327, 328, 431, 437, 445, 480, 490, 576, 585, 585, 601, 676, 681, 972, 986, 990, 1006, 1062, 1086, 1212, 1276], "frequencies_at_zone_boundary_cm-1": {"q = (0, 0, 1/2)": [13, 32, 53, 60, 61, 81, 105, 133, 151, 185, 194, 198, 218, 263, 313, 326, 333, 440, 440, 452, 478, 492, 578, 585, 586, 600, 677, 697, 970, 990, 991, 1006, 1072, 1086, 1276, 1278], "q = (1, 0, 1/2)": [19, 65, 72, 86, 102, 105, 133, 137, 160, 181, 228, 232, 236, 274, 292, 295, 310, 378, 433, 461, 464, 504, 582, 587, 592, 600, 667, 704, 978, 998, 1000, 1008, 1090, 1172, 1224, 1254], "q = (1, 0, 0)": [33, 38, 41, 89, 109, 128, 133, 160, 163, 168, 221, 228, 230, 277, 293, 293, 313, 381, 437, 456, 461, 507, 580, 588, 591, 602, 672, 701, 981, 998, 1002, 1007, 1087, 1179, 1229, 1248], "q = (1/2, 1/2, 0)": [47, 49, 71, 96, 120, 124, 150, 153, 178, 200, 222, 236, 239, 263, 285, 302, 320, 390, 427, 440, 498, 503, 572, 591, 593, 606, 665, 688, 982, 991, 997, 1051, 1064, 1178, 1236, 1236], "q = (1/2, 1/2, 1/2)": [50, 60, 61, 89, 114, 135, 153, 155, 182, 196, 218, 236, 239, 264, 289, 300, 320, 386, 430, 438, 495, 505, 571, 589, 593, 609, 670, 685, 981, 992, 1007, 1047, 1062, 1158, 1239, 1243]}, "dispersion_cm-1": {"(ζ, 0, 0)": {"ζ = 0": [0, 0, 0, 45, 69, 82, 112, 122, 142, 193, 198, 210, 212, 268, 309, 327, 353, 435, 437, 458, 480, 490, 585, 585, 585, 601, 676, 681, 972, 990, 1002, 1006, 1086, 1160, 1223, 1276], "ζ = 1/2*": [34, 35, 59, 80, 84, 99, 121, 133, 153, 192, 197, 222, 227, 268, 277, 314, 371, 385, 437, 462, 468, 501, 579, 580, 592, 603, 677, 692, 979, 992, 1000, 1010, 1081, 1175, 1226, 1261], "ζ = 1": [33, 38, 41, 89, 109, 128, 133, 160, 163, 168, 221, 228, 230, 277, 293, 293, 313, 381, 437, 456, 461, 507, 580, 588, 591, 602, 672, 701, 981, 998, 1002, 1007, 1087, 1179, 1229, 1248]}, "(0, ζ, 0)": {"ζ = 0": [0, 0, 0, 55, 69, 78, 112, 122, 142, 193, 198, 204, 213, 268, 327, 328, 374, 431, 437, 445, 489, 490, 576, 585, 585, 602, 676, 681, 986, 990, 1006, 1062, 1086, 1135, 1212, 1276], "ζ = 1/2*": [48, 48, 77, 96, 120, 127, 163, 163, 180, 193, 209, 231, 231, 262, 276, 320, 341, 374, 431, 440, 498, 499, 573, 584, 598, 604, 675, 679, 976, 997, 999, 1070, 1071, 1157, 1229, 1243], "ζ = 1": [33, 38, 41, 89, 109, 128, 133, 160, 163, 168, 221, 228, 230, 277, 293, 293, 313, 381, 437, 456, 461, 507, 580, 588, 591, 602, 672, 701, 981, 998, 1002, 1007, 1087, 1179, 1229, 1248]}, "(0, 0, ζ)": {"ζ = 0": [0, 0, 0, 45, 69, 78, 122, 128, 142, 193, 198, 204, 212, 268, 309, 327, 332, 437, 443, 450, 480, 490, 577, 585, 585, 601, 676, 694, 972, 990, 990, 1006, 1071, 1086, 1270, 1276], "ζ = 1/4*": [21, 28, 33, 49, 70, 71, 121, 127, 147, 191, 194, 201, 216, 265, 312, 326, 332, 438, 442, 451, 479, 491, 577, 585, 585, 600, 676, 696, 971, 990, 991, 1006, 1072, 1086, 1273, 1277], "ζ = 1/2": [13, 32, 53, 60, 61, 81, 105, 133, 151, 185, 194, 198, 218, 263, 313, 326, 333, 440, 440, 452, 478, 492, 578, 585, 586, 600, 677, 697, 970, 990, 991, 1006, 1072, 1086, 1276, 1278]}}, "density_of_states": {"bin_width_cm-1": 100, "percent_of_modes": [13, 16, 13, 8, 9, 11, 8, 0, 0, 7, 8, 3, 6]}, "mean_frequency_cm-1": 491, "mean_frequency_by_element_cm-1": {"Ag": 70, "Cr": 311, "S": 682, "O": 518}, "debye_temperature_of_the_mean_frequency_K": 942, "widest_gap_cm-1": 265, "branch_groups": [{"branches": 22, "range_cm-1": [0, 508], "kinetic_energy_percent": {"O": 64, "Ag": 14, "Cr": 13}}, {"branches": 4, "range_cm-1": [571, 609], "kinetic_energy_percent": {"O": 72, "S": 26}}, {"branches": 2, "range_cm-1": [665, 705], "kinetic_energy_percent": {"O": 73, "S": 23}}, {"branches": 6, "range_cm-1": [970, 1181], "kinetic_energy_percent": {"O": 72, "S": 27}}, {"branches": 2, "range_cm-1": [1212, 1278], "kinetic_energy_percent": {"O": 57, "S": 43}}], "zero_point_energy_meV_per_atom": 91.3, "vibrational_free_energy_meV_per_atom": {"50 K": 91, "100 K": 89, "200 K": 79, "298 K": 63, "600 K": -18, "1000 K": -177}, "vibrational_entropy_J_per_K_mol_atoms": {"50 K": 2.2, "100 K": 6.0, "200 K": 13.0, "298 K": 18.8, "600 K": 32.0, "1000 K": 43.6}, "isochoric_heat_capacity_J_per_K_mol_atoms": {"50 K": 3.6, "100 K": 7.5, "200 K": 12.8, "298 K": 16.2, "600 K": 21.4, "1000 K": 23.5}, "isochoric_specific_heat_at_298_K_J_per_g_K": 0.554, "mean_on_site_force_constant_N_per_m": {"Ag": 42, "Cr": 362, "S": 1198, "O": 370}, "rms_displacement_along_one_axis_at_298_K_Å": null, "rms_displacement_along_one_axis_at_0_K_Å": null, "rms_displacement_by_axis_at_298_K_Å": null}, "ground_state": {"method": "r²SCAN+U", "program": "dft", "energy_above_hull_meV_per_atom": 0, "magnetic_order": "antiferromagnetic"}, "notes_on_the_results": {"notes": ["For the interpolation, each force constant, apart from the dipoles' part, which is summed by Ewald's method, is shared among its pair's periodic images, with weights that fall as the seventh power of their distance, and the shares are then adjusted to meet Born and Huang's conditions of rotational invariance and zero stress. That leaves the modes at the superlattice's own wavevectors as they were calculated.", "Calculated apart, the lowest mode is 34 cm⁻¹ at q = (2/5, 0, 1/5), where the interpolation gives 35, and 8 cm⁻¹ at q = (1/2, 0, −1/4), where the interpolation gives 18.", "The optical frequencies at Γ are without the shift of the longitudinal modes, which takes none above the highest.", "The zone's boundary is listed only where a wave doubles the cell. The softest mode there has 61% of its kinetic energy on Ag and 39% on O, and moves the atoms mostly along b. Ag moves furthest.", "A mode at Γ or on the zone's boundary is too soft, beside the calculation's noise, to be sure of its frequency or that it's real, so the displacements are unsettled and may be far off, and the sums at 50 to 200 K are less sure than the rest.", "The forces are those of its calculated antiferromagnetic order at 0 K.", "The dispersion's lines are in the reciprocal axes of the conventional cell, and run from Γ up to the wave that doubles the primitive cell. A point with * is interpolated, which is least sure for the lowest branches, and can make a real mode imaginary, or an imaginary one real. At ζ = 0 the longitudinal modes have their shift for that direction. On a superlattice under 10 Å across, a low mode with * can be off by half or more, as one was in our test of HfVGe. The moments make some equivalent directions unlike. Each line is only one of those, and its indices don't say which."]}, "run_times": {"this_property": ["r²SCAN+U single point, 216 runs (spin-polarised): from 14 s (24 atoms, 72 k-points) to 92 s (120 atoms, 12 k-points) on 16 vCPUs, summing to 2.2 h.", "PBEsol+U single point (24 atoms, 32 k-points, spin-polarised): 18 s on 4 vCPUs (AMD EPYC).", "PBEsol+U single point (24 atoms, 144 k-points, spin-polarised): 16 s on 16 vCPUs (AMD EPYC).", "PBEsol+U relaxation (24 atoms, 32 k-points, spin-polarised, 8 steps): 16 s on 16 vCPUs (AMD EPYC).", "PBEsol+U single point with band energies, 3 runs (24 atoms, 144 k-points, spin-polarised): from 30 s (bands at 15 k-points) to 48 s (bands at 135 k-points) on 16 vCPUs (AMD EPYC), summing to 1.9 min.", "PBEsol+U DFPT permittivity and Born charges with their ground state (24 atoms, 60 k-points, further k-points of its own for the field's response, spin-polarised): 2.4 min on 16 vCPUs (AMD EPYC).", "phonopy, phonon spectrum and thermal properties from given force constants (12 atoms): 8 s on 4 vCPUs (AMD EPYC).", "phonopy, phonon spectrum and thermal properties from given force constants (12 atoms): 55 s on 1 vCPU (Intel Xeon).", "phonopy, phonon density of states from given force constants (12 atoms): 23 s on 1 vCPU (Intel Xeon).", "phonopy, phonon dispersion from given force constants (12 atoms): 1 s on 1 vCPU (Intel Xeon).", "Together these used 37 vCPU-hours."]}}